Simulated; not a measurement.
{"formula": "Ca2MoO4F", "space_group": "C2/m", "property": "magnetic ordering temperature, exchange couplings and magnons", "method": {"name": "r²SCAN+U (U = 2.7 eV on Mo) fit to collinear orders' energies, with a classical Monte Carlo", "program": "The DFT code and UppASD 6.0.2", "known_error": "On oxides and fluorides with a U it was mostly too low, and came within a quarter of the measured ordering temperature for 7 of 9 in our first test but only 1 of 11 in a second, where it gave 0.1 to 2 times the measured one, and it was far too high for a ferromagnetic iodide."}, "notes": ["These values belong to the calculated collinear order, which may well not be the real one, and another order would have others.", "The couplings are from the energies of collinear orders, with the relaxed crystal held. 20 runs were made, in cells of up to 32 atoms. The k-meshes have 24 to 64 points. The order's distortion, which is averaged out of the structure, is left out of these runs too. It lowers the calculated order, so the model can understate that order's stability and its ordering temperature.", "The model leaves out anisotropy, which can hold a collinear order against a small gain.", "The Curie–Weiss temperature is much rougher than an ordering temperature, and can have the wrong sign where couplings compete.", "A coupling's neighbours are the number of such pairs that an atom of its first site has, on average.", "With the same couplings, quantum spins S would have mean-field and Curie–Weiss temperatures (S + 1)/S times as large as these classical ones.", "With a U the couplings and magnons may still be too strong. Classical spins order too low, which can hide that in the temperature.", "The remaining notes are on the crystal's structure and ground state.", "The gap in r²SCAN+U may be too narrow, but a U on Mo or W can also open a gap in a crystal that is really a metal.", "r²SCAN+U can choose the wrong magnetic order, or give one to a crystal that really has none.", "A U can give moments to a compound with one d electron that really has none, as it does the metal SrVO₃, and VO₂, whose ions really pair."], "caution": "Some of these results are doubtful; see the notes after them.", "values": {"neel_temperature_K": null, "mean_field_temperature_K": null, "curie_weiss_temperature_K": 17, "model_keeps_the_order": false, "magnon_bandwidth_meV": null, "mean_spins_with_what_they_induce_μB": {"Mo": 1.0}, "chief_couplings": [{"pair": "Mo–Mo", "distance_Å": 3.18, "neighbours": 2, "spins": "half opposed", "J_meV": 5.27}, {"pair": "Mo–Mo", "distance_Å": 5.23, "neighbours": 4, "spins": "75% opposed", "J_meV": -0.28}, {"pair": "Mo–Mo", "distance_Å": 6.37, "neighbours": 2, "spins": "opposed", "J_meV": -2.45}, {"pair": "Mo–Mo", "distance_Å": 6.57, "neighbours": 4, "spins": "75% opposed", "J_meV": 0.0}, {"pair": "Mo–Mo", "distance_Å": 6.67, "neighbours": 2, "spins": "half opposed", "J_meV": 0.0}, {"pair": "Mo–Mo", "distance_Å": 6.9, "neighbours": 4, "spins": "25% opposed", "J_meV": -0.03}, {"pair": "Mo–Mo", "distance_Å": 7.39, "neighbours": 4, "spins": "half opposed", "J_meV": 0.0}]}, "structure": {"cell": {"a": 9.96, "b": 3.184, "c": 6.665, "beta": 115.56}, "sites": [["Ca", "4i", 0.1787, 0, 0.693], ["Mo", "2a", 0, 0, 0], ["O", "4i", 0.1466, 0, 0.2921], ["O", "4i", 0.3882, 0, 0.0599], ["F", "2d", 0, 0.5, 0.5]], "relaxed_in": "r²SCAN+U (U = 2.7 eV on Mo)", "starting_structure": "a calculated one from the Alexandria database"}, "ground_state": {"method": "r²SCAN+U", "program": "dft", "energy_above_hull_meV_per_atom": 78, "magnetic_order": "antiferromagnetic"}, "notes_on_the_results": {"notes": ["They are fitted to E = −Σ J e·e over pairs of unit vectors, so a positive J favours parallel spins. There are 7 couplings, out to 7.4 Å, which take in those of longer bonds. The fit misses the energies by 0.00 meV per spin, where those energies span 11 meV per spin. One of the orders lies 0.74 meV per spin below the calculated order.", "All of one atom's couplings add up to: Mo +5.41 meV. In such a sum each counts as positive where it favours this order. In the model, parallel spins lie 0.50 meV per spin above this order, with the structure held.", "Cooled in UppASD, the model ends in a spiral or canted state, 1.7 meV per spin below this order. That gain is 38.2% of the cooled state's energy. In that state the Mo–Mo pairs at 3.18 Å that are opposed in this order have a mean cosine of +0.56, and the Mo–Mo pairs at 6.37 Å that are opposed in this order have a mean cosine of −0.38.", "In a classical Monte Carlo (UppASD) the cooled state orders at 8.1 K, against 34 K in mean field. Since that state isn't the collinear order that was calculated, neither of its temperatures is given as a value. In one direction its order has next to no stiffness, since its layers or chains are hardly coupled or since couplings cancel, and a lone layer or chain of such spins never quite orders. So the Monte Carlo's figure is only an estimate: the temperature at which the order spreads across the finite sample that was simulated, or across one of its layers. Whether and where the real crystal orders would depend on its anisotropy and on quantum fluctuations, which are left out.", "The remaining notes are on the crystal's structure and ground state.", "In its magnetic order, a distortion shifts atoms by up to 0.06 Å, which is averaged out in the structure that is given.", "A U works against bonds between atoms of Mo or W, and favours moments in their place. In this crystal, atoms of Mo or W have moments, and their polyhedra share edges or faces. Not all such neighbours really bond. But if these do, their moments, their couplings and the gap may be false, and a form with shorter bonds may be more stable. An oxide may also seem much more stable than it is: of 36 with such moments, the U lowered the energy above the hull in 28, and by over 100 meV per atom in 11."]}, "run_times": {"this_property": ["r²SCAN+U single point, 14 runs (spin-polarised): from 8 s (16 atoms, 60 k-points) to 21 s (32 atoms, 32 k-points) on 16 vCPUs (AMD EPYC), summing to 3.3 min.", "r²SCAN+U single point, 6 runs (16 atoms, spin-polarised): from 10 s (48 k-points) to 18 s (64 k-points) on 4 vCPUs (AMD EPYC), summing to 80 s.", "UppASD, classical Heisenberg Monte Carlo temperature scan with the model's ground state (4 spins and 44 couplings per cell, supercells of some thousands of spins): 54 s on 16 vCPUs (AMD EPYC).", "Together these used 73 vCPU-minutes."]}}